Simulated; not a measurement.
{"formula": "CdIn4As4Se", "space_group": "R3m", "property": "point defect", "of": {"defect": "interstitial H"}, "method": {"name": "r²SCAN+rVV10 supercell at one k-point, searched from several starting structures in PBEsol, corrected for its size, and set against HSE06's band edges", "program": "VASP 6.6.1, with our DFT code for the band edges and the permittivity, and pydefect 0.10.1 for the correction", "known_error": "Hydrogen's levels were 0.07 eV from measured ones on average in eight semiconductors; formation energies were 0.5 eV off for Schottky and Frenkel pairs, nearly all in halides, and a like calculation of neutral oxygen vacancies was 0.8 eV off."}, "notes": ["Charges from +1 to −1 were calculated, in a supercell of 70 atoms whose images lie 11.4 Å apart. There, at one mean-value k-point, away from Γ, VASP relaxed twelve defect structures with PBEsol, and then, with r²SCAN+rVV10, the best at each charge that the defect held. A relaxation stops, often at its first step in the second functional, once it is predicted to gain under 4 meV more in the first or 8 meV in the second, and that gain is counted. One that runs out of steps may have up to 50 meV left. The size correction (after Kumagai and Oba) uses a static permittivity of 12.9 to 13.0 by axis, from our DFT code's perturbation theory with r²SCAN. That functional gives this crystal a direct gap of only 0.16 eV, so the permittivity is a rough one, from a coarse k-mesh that avoids the points of high symmetry.", "H₂ is taken as no richer than at 1000 K and 1 bar, and all else is at 0 K."], "caution": "Some of these results are doubtful; see the notes after them.", "values": {"host_band_gap_eV": 0.43, "stable_charges": [1, 0], "transition_levels": [{"charges": "+1/0", "above_valence_band_eV": 0.43, "below_conduction_band_eV": 0.01, "kind": "shallow donor"}], "formation_energy_with_fermi_level_at_valence_band_top_eV": {"+1": 1.02, "0": 1.45, "-1": 2.68}, "formation_energy_with_fermi_level_in_mid_gap_eV": 1.24, "growth_for_these_energies": {"favours_the_defect": "most", "chemical_potentials_from_elements_at_0_K_eV": {"H": -0.71}, "in_equilibrium_with": ["H₂ gas at 1000 K and 1 bar"]}}, "structure": {"cell": {"a": 4.299, "c": 52.852}, "sites": [["Cd", "3a", 0, 0, 0], ["In", "3a", 0, 0, 0.1983], ["In", "3a", 0, 0, 0.3986], ["In", "3a", 0, 0, 0.5978], ["In", "3a", 0, 0, 0.7984], ["As", "3a", 0, 0, 0.049], ["As", "3a", 0, 0, 0.2484], ["As", "3a", 0, 0, 0.4488], ["As", "3a", 0, 0, 0.8486], ["Se", "3a", 0, 0, 0.6474]], "relaxed_in": "r²SCAN+rVV10", "starting_structure": "a calculated one, made by putting other elements into a structure from the Materials Project or the Crystallography Open Database and relaxing it with the learned potential PET-OMat"}, "ground_state": {"method": "r²SCAN+rVV10", "program": "our DFT code", "energy_above_hull_meV_per_atom": 8, "magnetic_order": "none"}, "notes_on_the_results": {"notes": ["Aligned by the mean electrostatic potential, HSE06's valence-band top lies 0.14 eV below r²SCAN+rVV10's, and its conduction-band bottom 0.16 eV above r²SCAN+rVV10's, whose gap is 0.13 eV with the supercell's settings. Unless it is said below, a deep level stays put while those edges move, so its depth changes by that edge's shift.", "The level (+1/0) is shallow: no deeper state of its electron was found by a search that began in PBEsol, and a hydrogen-like model with a calculated band mass of 0.054 free-electron masses binds it by under 0.01 eV. No negative state was found to be stable in the gap (though the crossing (+1/−1) lies only 0.39 eV inside the conduction band).", "At a charge of +1, it has 1 As at 1.51 Å.", "At a charge of −1 it or the atoms near it can rearrange, but the best such structure that was found misses being stable by 0.79 eV where it comes nearest: it has 2 In at 1.93 to 2.31 Å.", "Only its likeliest places were calculated, so a lower one may have been missed. With so narrow a gap in r²SCAN the bands are far from parabolic, so the band mass is rough, and so is a shallow level's depth. Only the nearest neighbours are listed, so longer bonds may be left out.", "The remaining notes are on the crystal's structure and ground state.", "In r²SCAN+rVV10, a gap as narrow as this crystal's is often half the real one, or less."]}, "run_times": {"this_property": ["Our DFT code, r²SCAN single point, 2 runs (10 atoms): 9 s (49 k-points) and 22 s (169 k-points) on 4 vCPUs (AMD EPYC).", "Our DFT code, r²SCAN single point with band energies, 3 runs (10 atoms, 100 k-points): from 14 s (bands at 8 k-points) to 24 s (bands at 55 k-points) on 4 vCPUs (AMD EPYC), summing to 55 s.", "Our DFT code, HSE06 single point (10 atoms, 64 k-points): 96 s on 16 vCPUs (Intel Xeon).", "Our DFT code, HSE06 single point with band energies (10 atoms, 64 k-points, bands at 3 k-points): 1.9 min on 16 vCPUs (Intel Xeon 6975P-C).", "Our DFT code, r²SCAN single point with band energies (10 atoms, 100 k-points, bands at 4 k-points): 31 s on 4 vCPUs (Intel Xeon Platinum 8124M).", "Our DFT code, r²SCAN DFPT permittivity and Born charges with their ground state (10 atoms, 25 k-points): 6.9 min on 4 vCPUs (AMD EPYC).", "Our DFT code, r²SCAN DFPT Γ-point phonons with their ground state (10 atoms, 25 k-points): 43 min on 4 vCPUs (Intel Xeon Platinum 8488C).", "pydefect, finite-size charge corrections, 12 runs: 3 to 4 s each on 4 vCPUs, summing to 37 s.", "Its runs, timed or not, include those on the perfect crystal, and any on an element, but not those behind its hull of competing phases."]}}